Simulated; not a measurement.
{"formula": "TiPd2Au3", "space_group": "P2_1/m", "property": "relaxed structure and formation energy", "method": {"name": "r²SCAN", "program": "our DFT code", "known_error": "On alloys and other crystals with few anions or none in our tests, it missed measured formation enthalpies by 0.05 eV per atom and volumes by 1.5% on average. Its competing phases and elements may have used any of our builds. Put on one zero, their energies agreed within 0.13 meV per atom in nine of ten, but about one magnetic run in fifty ended in another state."}, "notes": ["A learned potential took the relaxation's first steps, and DFT finished it. No distortion of lower symmetry was looked for, except any that an order of spins or orbitals brings, so the crystal may be unstable against one.", "The values with spin–orbit coupling rest on a further run, with no atom moved. All the others leave it out. In our tests on six compounds, our DFT code and VASP differed by 0.01 eV per atom on average in the coupling's effect on the formation energy.", "The hull is built from a list of measured and predicted phases of these elements, in the same method. Most of those were relaxed by a learned potential and then loosely by DFT, which in a few left the potential's cell as it was.", "In our tests the cohesive energies of 22 transition metals missed by 0.4 eV per atom on average, and a compound carries its elements' errors in proportion.", "The states at the Fermi level are averaged over about 0.1 eV.", "A label such as Pd1 counts that element's sites, in the structure's order.", "The formation energy is relative to ω-Ti (lower in r²SCAN than its usual form), fcc Pd (ferromagnetic in r²SCAN, unlike the real metal; the moments lower that metal by about 10 meV per Pd atom) and fcc Au.", "Our list of phases has no other structure of this formula, so none was compared."], "structure": {"cell": {"a": 5.751, "b": 3.896, "c": 8.656, "beta": 91.39}, "sites": [["Ti", "2e", 0.1234, 0.25, 0.2462], ["Pd", "2e", 0.1114, 0.25, 0.9128], ["Pd", "2e", 0.6349, 0.25, 0.5957], ["Au", "2e", 0.1229, 0.25, 0.5823], ["Au", "2e", 0.6274, 0.25, 0.2537], ["Au", "2e", 0.63, 0.25, 0.9131]], "relaxed_in": "r²SCAN", "before_relaxation": {"source": "a calculated one from the Alexandria database", "space_group": "P2_1/m", "cell": {"a": 5.788, "b": 3.933, "c": 8.75, "beta": 91.3}, "sites": [["Ti", "2e", 0.1243, 0.25, 0.2458], ["Pd", "2e", 0.1111, 0.25, 0.9129], ["Pd", "2e", 0.6348, 0.25, 0.5956], ["Au", "2e", 0.1227, 0.25, 0.5826], ["Au", "2e", 0.6279, 0.25, 0.2534], ["Au", "2e", 0.6298, 0.25, 0.913]]}}, "values": {"formation_energy_eV_per_atom": -0.369, "energy_above_hull_meV_per_atom": 26, "cohesive_energy_eV_per_atom": 4.23, "band_gap_eV": 0.0, "states_at_fermi_level_per_eV_per_atom": 0.45, "unenhanced_sommerfeld_coefficient_mJ_per_K2_per_mol_of_atoms": 1.07, "density_g_per_cm3": 14.59, "volume_Å3_per_atom": 16.16, "magnetic_order": "none", "formation_energy_with_spin_orbit_eV_per_atom": -0.387, "band_gap_with_spin_orbit_eV": 0.0, "states_at_fermi_level_with_spin_orbit_per_eV_per_atom": 0.46, "dimensions_of_bonding": 3, "is_polar": false, "nearest_neighbours_Å": {"Ti–Pd": 2.72, "Pd–Au": 2.75, "Au–Au": 2.78}, "neighbours": {"Ti": "5 Pd (2 at 2.72, 2 at 2.74 and 1 at 2.88 Å) and 7 Au at 2.79 to 2.91 Å [cuboctahedron]", "Pd1": "3 Ti (2 at 2.72 and 1 at 2.88 Å), 7 Au at 2.77 to 2.98 Å and 2 Pd at 2.79 Å [cuboctahedron]", "Pd2": "2 Ti at 2.74 Å, 8 Au at 2.75 to 2.96 Å and 2 Pd at 2.97 Å [cuboctahedron]", "Au1": "4 Au (2 at 2.78 and 2 at 2.79 Å), 5 Pd at 2.81 to 2.94 Å and 3 Ti (2 at 2.85 and 1 at 2.91 Å) [cuboctahedron]", "Au2": "5 Au (2 at 2.79, 2 at 2.82 and 1 at 2.95 Å), 5 Pd (2 at 2.80, 2 at 2.87 and 1 at 2.96 Å) and 2 Ti at 2.85 and 2.90 Å [cuboctahedron]", "Au3": "5 Pd at 2.75 to 2.98 Å, 2 Ti at 2.79 Å and 5 Au (2 at 2.82, 2 at 2.90 and 1 at 2.95 Å) [cuboctahedron]"}, "shortest_distances_of_other_pairs_Å": {"Ti–Ti": 3.9}, "lowest_mixture_of_other_formulas": [{"formula": "Ti2Pd3Au6", "space_group": "C2/m", "share_of_atoms": 0.611, "formation_energy_eV_per_atom": -0.395, "structure_is_by_analogy": true}, {"formula": "TiPd4Au4", "space_group": "I4/mmm", "share_of_atoms": 0.25, "formation_energy_eV_per_atom": -0.354, "structure_is_by_analogy": true}, {"formula": "TiPd2Au2", "space_group": "C2/m", "share_of_atoms": 0.139, "formation_energy_eV_per_atom": -0.472, "structure_is_by_analogy": true}], "energy_above_that_mixture_meV_per_atom": 26}, "notes_on_the_results": {"notes": ["No lower state came from starting with parallel or opposed spins."]}, "run_times": {"relaxation_and_ground_state": ["The learned potential PET-MAD, first guess at the structure, which DFT may not use (12 atoms): 12 s on 4 vCPUs (Intel Xeon).", "Our DFT code, r²SCAN single point, 4 runs (12 atoms): from 25 s (168 k-points, light settings) to 37 s (48 k-points, spin-polarised) on 4 vCPUs (Intel Xeon), summing to 1.9 min.", "Our DFT code, r²SCAN single point, 9 runs: from 8 s (12 atoms, 168 k-points, spin-polarised, light settings) to 56 s (24 atoms, 80 k-points, spin-polarised, light settings) on 16 vCPUs, summing to 3.9 min.", "Our DFT code, r²SCAN relaxation (12 atoms, 200 k-points, 5 steps): 19 s on 16 vCPUs (AMD EPYC).", "Our DFT code, r²SCAN single point with band energies (12 atoms, 240 k-points, bands at 324 k-points): 31 s on 16 vCPUs (Intel Xeon).", "Our DFT code, r²SCAN single point with density of states (12 atoms, 96 k-points, 768-point k-mesh for the density of states): 16 s on 16 vCPUs (Intel Xeon).", "Our DFT code, r²SCAN+SOC single point with density of states (12 atoms, 96 k-points, 768-point k-mesh for the density of states): 1.7 min on 16 vCPUs (Intel Xeon).", "Together these used 1.9 vCPU-hours."]}}